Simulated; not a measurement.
{"formula": "AgMnAs2O7", "space_group": "C2", "property": "electronic permittivity and Born charges", "method": {"name": "HSE06 perturbation theory, with the ions held, on the structure from r²SCAN+U (U = 1.7 eV on Mn), in its magnetic order", "program": "dft", "known_error": "In our tests of HSE06 on 15 magnetic insulators, beside four in which it gave no value or didn't finish, the electronic permittivity was typically 6% from the measured one, and no crystal's mean error was much over 10%, except in two compounds of Eu, whose values were 20 and 51% too high."}, "notes": ["The indices and the reflectance, at normal incidence, hold well below the gap and above the vibrations, and the polarisability is by Clausius and Mossotti's relation. A single permittivity is a mean over directions, and the single index and the reflectance follow from the mean electronic permittivity. The principal indices are listed lowest first, and the birefringence is their spread.", "Tensors have x along a and y in the plane of a and b, and a Born tensor is that of the atom at its site's listed position, with a row for each direction of the field. An element's sites are numbered in the structure's order.", "The structure's stability wasn't tested in HSE06.", "The remaining notes are on the crystal's structure and ground state.", "In our tests on oxides, the gap in r²SCAN with a U missed measured ones by 0.5 eV on average, and was about as often too wide as too narrow.", "r²SCAN+U can choose the wrong magnetic order, or give one to a crystal that really has none."], "caution": "Some of these results are doubtful; see the notes after them.", "structure": {"cell": {"a": 6.847, "b": 8.619, "c": 4.747, "beta": 98.81}, "sites": [["Ag", "2a", 0, 0, 0], ["Mn", "2a", 0, 0.3879, 0], ["As", "4c", 0.2195, 0.7268, 0.4156], ["O", "2b", 0, 0.8094, 0.5], ["O", "4c", 0.1262, 0.2165, 0.2759], ["O", "4c", 0.1741, 0.5605, 0.2444], ["O", "4c", 0.2203, 0.3755, 0.7938]], "relaxed_in": "r²SCAN+U (U = 1.7 eV on Mn)", "starting_structure": "a calculated one from the Open Quantum Materials Database"}, "values": {"electronic_permittivity": 4.14, "refractive_index": 2.03, "principal_refractive_indices": [1.955, 1.993, 2.149], "birefringence": 0.194, "reflectance_below_the_gap": 0.116, "electronic_polarisability_Å3_per_formula_unit": 16.9, "electronic_permittivity_tensor": [[4.57, 0, -0.17], [0, 3.82, 0], [-0.17, 0, 4.02]], "born_charges_e": [{"site": "Ag", "mean": 1.31, "tensor": [[1.33, 0, 0.07], [0, 1.31, 0], [0.17, 0, 1.29]]}, {"site": "Mn", "mean": 3.84, "tensor": [[3.96, 0, -0.58], [0, 3.42, 0], [-0.42, 0, 4.14]]}, {"site": "As", "mean": 4.15, "tensor": [[4.53, 0.46, -0.5], [0.28, 3.6, 0.27], [-0.09, -0.39, 4.32]]}, {"site": "O1", "mean": -2.13, "tensor": [[-3.76, 0, 0.75], [0, -1.23, 0], [0.68, 0, -1.41]]}, {"site": "O2", "mean": -1.9, "tensor": [[-1.52, 0.14, -0.64], [0.2, -1.51, 0.27], [-0.9, 0.4, -2.68]]}, {"site": "O3", "mean": -1.77, "tensor": [[-1.38, -0.46, -0.22], [-0.36, -2.34, -0.82], [-0.14, -0.61, -1.61]]}, {"site": "O4", "mean": -1.98, "tensor": [[-2.4, 0.83, 1.24], [0.42, -1.5, -0.54], [0.92, -0.87, -2.04]]}]}, "ground_state": {"method": "r²SCAN+U", "program": "dft", "energy_above_hull_meV_per_atom": 24, "magnetic_order": "antiferromagnetic", "kind_of_order_is_decided_in_this_method": false}, "notes_on_the_results": {"notes": ["Where the gap without exact exchange is narrow or closed, as it is here, HSE06's electronic permittivity can be far off.", "The remaining notes are on the crystal's structure and ground state.", "The magnetic order is undecided, since the lowest states are too close to rank with confidence.", "The gap depends on the order: in r²SCAN+U and on the same k-points, another state, with a net moment of 4.0 μB per formula unit, has a gap that is 0.20 eV narrower."]}, "run_times": {"this_property": ["HSE06 single point (22 atoms, 32 k-points, spin-polarised): 6.4 min on 16 vCPUs (Intel Xeon).", "HSE06 DFPT permittivity and Born charges with their ground state (22 atoms, 32 k-points, further k-points of its own for the field's response, spin-polarised): 7.0 min on 32 vCPUs (AMD EPYC).", "Together these used 5.4 vCPU-hours."]}}